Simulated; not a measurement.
{"formula": "Na4La3NpTe8", "space_group": "R-3m", "property": "magnetic ground state among collinear orders", "method": {"name": "r²SCAN+rVV10", "program": "dft", "known_error": "On compounds of Ce, Yb and the actinides in our tests, it told rightly whether a magnet has a net moment or is an antiferromagnet in 29 of 41, and gave moments to 30 of 43 that have no magnetic order."}, "notes": ["The moments are spins alone, and a site's is that within a sphere whose radius is about 0.4 of its atom's shortest bond.", "The values with spin–orbit coupling rest on a further run, with no atom moved and the spins started along c. All the others leave it out. A small change in an actinide's spin doesn't show that the coupling matters little.", "A partly filled 5f shell has several states in r²SCAN, and a calculation can end in one that is up to 0.1 eV per atom above the lowest, with another gap and another ranking of the magnetic orders.", "The moments on neptunium are the spins alone, without the orbital moment, which opposes the spin and is usually as large or larger. The real moments on neptunium, and their order, may be quite different, or they may vanish.", "With moments on an open 5f shell, the gap in r²SCAN+rVV10 was typically one to two thirds of HSE06's in our tests, both without spin–orbit coupling, which may narrow them.", "With spin–orbit coupling a gap in r²SCAN+rVV10 is usually too narrow, so it needn't be nearer the real one than the gap without."], "caution": "Some of these results are doubtful; see the notes after them.", "values": {"magnetic_order": "ferromagnetic", "kind_of_order_is_decided_in_this_method": false, "net_moment_μB_per_formula_unit": 4.0, "magnetisation_T": 0.086, "site_moments_μB": {"Np": 3.83}, "with_spin_orbit": {"sizes_of_spin_moments_μB": {"Np": 3.7}, "net_spin_moment_μB_per_formula_unit": 3.88}, "without_it_on_the_same_k_points": {"sizes_of_spin_moments_μB": {"Np": 3.83}, "net_spin_moment_μB_per_formula_unit": 4.0}, "list_of_orders": [{"order": "spins opposed in 5/6 of the Np–Np pairs at 9.09 Å", "energy_meV_per_magnetic_atom": -11.1}, {"order": "spins opposed in all of the Np–Np pairs at 9.09 Å", "energy_meV_per_magnetic_atom": -0.2}, {"order": "parallel spins", "energy_meV_per_magnetic_atom": 0}, {"order": "spins opposed in 2/3 of the Np–Np pairs at 9.09 Å", "energy_meV_per_magnetic_atom": 200}]}, "structure": {"cell": {"a": 9.192, "c": 22.152}, "sites": [["Na", "3a", 0, 0, 0], ["Na", "9e", 0.5, 0, 0], ["La", "9d", 0.5, 0, 0.5], ["Np", "3b", 0, 0, 0.5], ["Te", "6c", 0, 0, 0.249], ["Te", "18h", 0.1645, 0.8355, 0.5813]], "relaxed_in": "r²SCAN+rVV10", "starting_structure": "a calculated one from the Alexandria database"}, "ground_state": {"method": "r²SCAN+rVV10", "program": "dft", "energy_above_hull_meV_per_atom": 1}, "notes_on_the_results": {"notes": ["By their coarse meshes of k-points, the list's energies can be several meV off.", "The magnetic order is undecided, since the lowest states are too close to rank with confidence. One of them has opposed spins and no net moment, and the values are for another.", "No state is clearly lower than this one, of those found from five collinear starts. The list's distances and energies, per Np, are from rougher runs with fewer k-points, on the structure relaxed from parallel spins. With the full k-points, and relaxed only where that promised a gain, the best other state (spins opposed in all of the pairs at 9.09 Å) lies 0.2 meV per Np lower. That is so slight that parallel spins are shown by convention. The gap depends on the order: in r²SCAN+rVV10 and on the same k-points, another state, with opposed spins and no net moment, has a gap that is 0.08 eV wider. The list leaves out further states, from +200 up.", "The rougher runs and the final ones disagree by far more than their k-points explain, so they probably reached different fillings of the orbitals. So the differences from parallel spins in the list aren't couplings of the spins, and the order is in doubt.", "A run with spin–orbit coupling can settle in several states, so it was started both afresh and from the saved density of a run without the coupling. The start from the density gives the values with the coupling, since it ended 330 meV per Np atom below the fresh start, which had a gap of 0.22 eV. These starts can't rule out a still lower state. Each run that read the density was on the DFT code, and its time includes a repeat of the run that saved it."]}}